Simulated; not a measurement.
{"formula": "Sr3OS2", "space_group": "P-3m1", "property": "orbital make-up of the electronic states", "method": {"name": "r²SCAN, with Löwdin's projections of the states", "program": "our DFT code", "known_error": "In our tests on 61 crystals, our DFT code and VASP agreed within 0.05 eV on a centre and 1 point on a share nine times in ten, but another choice of orbitals often changes a share by 10 to 60% of itself, and typically moves a centre by 0.1 eV, or by 0.3 for an early metal's d and 0.7 for a metal's p."}, "notes": ["Our DFT code projects the states on free atoms' orbitals, made orthogonal by Löwdin's method, and our own script averages over energy, so counts and shares are approximate.", "A shell's centre is the mean energy of the middle 80% of its filled states, over all its element's atoms, and its marks are the means around their 10% and 90% points. Its count includes its share of the bonds, so a formally empty shell has one too.", "What a shell has below the lowest energy that is counted, as in the 2s bands of N, O and F, is left out, so its count can be short.", "Energies are from the valence-band top, and states are counted down to −12 eV. A shell may have gaps between its marks, so its centre is a mean and needn't be a level. Weight in a distant band can pull a mark far out, and the centre too.", "The shares of the highest filled and the lowest empty state are means over any states that are degenerate with them. Those within 0.3 eV can differ, since a flatter band nearby can outweigh that state.", "The rest of the states lies in shells that aren't named, such as most elements' outer s, or in no orbital, as between the atoms. Most metals' empty p shells aren't projected on, so their neighbours' counts and shares take in part of that weight.", "The empty d shell of Sr is projected on for the shares, and not for the counts.", "The d shell of Sr is wide enough to take in part of the neighbours' states, so its weight in the filled states can be too high.", "The remaining notes are on the crystal's structure and ground state.", "The gap in r²SCAN is typically 20 to 30% too narrow, by our tests."], "values": {"filled_shells": {"O 2p": {"electrons_per_atom": 5.4, "centre_eV": -1.21, "lower_mark_eV": -1.9, "upper_mark_eV": -0.7}, "S 3p": {"electrons_per_atom": 5.4, "centre_eV": -1.17, "lower_mark_eV": -2.0, "upper_mark_eV": -0.5}}, "shares_within_0.3_eV_of_the_valence_band_top_percent": {"S 3p": 84, "O 2p": 8, "Sr 4d": 7, "the rest": 2}, "shares_within_0.3_eV_of_the_conduction_band_bottom_percent": {"Sr 4d": 95, "S 3p": 2, "O 2p": 1, "the rest": 3}, "shares_of_the_highest_filled_state_percent": {"S 3p": 86, "O 2p": 11, "Sr 4d": 2, "the rest": 2}, "shares_of_the_lowest_empty_state_percent": {"Sr 4d": 97, "the rest": 2}}, "structure": {"cell": {"a": 4.052, "c": 10.024}, "sites": [["Sr", "1a", 0, 0, 0], ["Sr", "2d", "1/3", "2/3", 0.361], ["O", "1b", 0, 0, 0.5], ["S", "2d", "1/3", "2/3", 0.8193]], "relaxed_in": "r²SCAN", "starting_structure": "a calculated one from the Open Quantum Materials Database"}, "ground_state": {"method": "r²SCAN", "program": "our DFT code", "energy_above_hull_meV_per_atom": 103, "magnetic_order": "none"}, "run_times": {"this_property": ["Our DFT code, r²SCAN single point with density of states, 2 runs (6 atoms, 147 k-points, 1,536-point k-mesh for the density of states): 6 s each on 16 vCPUs (AMD EPYC).", "Of these, the runs added for the analysis of the shells (methods run: r²SCAN) used 96 vCPU-seconds.", "Of these, the runs added for the analysis of the band edges (methods run: r²SCAN) used 96 vCPU-seconds.", "A calculation may also rest on runs that weren't added for it."]}}